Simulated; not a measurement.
{"series": "Ions by the loss of OH from M(OH)(OiPr)2, in the gas", "what_changes": "the central atom, M", "about": "These values are gathered from the members' own records, and the series may have further members that aren't given here. A pair of members is compared in the methods that have both. The methods disagree on it if two put it in opposite orders, each by more than any stated margin, and it's otherwise too close to tell if one is within that margin. Signs are counted likewise. A percentage is null where the mean size is within the margin. Agreement between methods doesn't show that they're right.", "quantities": [{"quantity": "the threshold at 0 K of dissociative attachment, with the electron on what is lost, in eV", "methods_and_checks": ["A threshold is the least energy that an electron has to bring for the parts at rest, with no barrier or resonance calculated, and a negative one means that the step gives out energy. Single points in PySCF, in a triple-zeta basis with diffuse functions (quadruple zeta for CCSD(T)), on ωB97X-D3(BJ) structures, with a shared spin–orbit shift and, unless the value is vertical, zero-point energy. A member may never have been made. Each ion has the lowest form that any start reached. Other isomers weren't searched for, and may lie lower. Thresholds of attachment aren't checked against measurements."], "members": [{"member": "e⁻ + Sc(OH)(OiPr)2 → Sc(OiPr)2 + OH⁻", "ωB97M-V": 3.69, "PBE0-D3(BJ)": 3.63, "r²SCAN-D4": 3.64, "B2GP-PLYP-D3(BJ)": 3.68}, {"member": "e⁻ + Y(OH)(OiPr)2 → Y(OiPr)2 + OH⁻", "ωB97M-V": 3.62, "PBE0-D3(BJ)": 3.46, "r²SCAN-D4": 3.47, "B2GP-PLYP-D3(BJ)": 3.48}, {"member": "e⁻ + La(OH)(OiPr)2 → La(OiPr)2 + OH⁻", "ωB97M-V": 3.49, "PBE0-D3(BJ)": 3.35, "r²SCAN-D4": 3.32, "B2GP-PLYP-D3(BJ)": 3.32}, {"member": "e⁻ + P(OH)(OiPr)2 → P(OiPr)2 + OH⁻", "ωB97M-V": 2.78, "PBE0-D3(BJ)": 2.71, "r²SCAN-D4": 2.65, "B2GP-PLYP-D3(BJ)": 2.64}, {"member": "e⁻ + As(OH)(OiPr)2 → As(OiPr)2 + OH⁻", "ωB97M-V": 2.18, "PBE0-D3(BJ)": 2.18, "r²SCAN-D4": 2.15, "B2GP-PLYP-D3(BJ)": 2.12}, {"member": "e⁻ + Sb(OH)(OiPr)2 → Sb(OiPr)2 + OH⁻", "ωB97M-V": 2.12, "PBE0-D3(BJ)": 2.13, "r²SCAN-D4": 2.13, "B2GP-PLYP-D3(BJ)": 2.08}], "agreement": {"margin": 0.05, "all methods": {"on_each_member's_sign": {"agree": 6, "disagree": 0}, "on_each_pair's_order": {"agree": 14, "disagree": 0, "too_close_to_tell": 1}}, "PBE0-D3(BJ) against ωB97M-V": {"on_each_member's_sign": {"agree": 6, "disagree": 0}, "on_each_pair's_order": {"agree": 14, "disagree": 0, "too_close_to_tell": 1}, "mean_difference": -0.07, "mean_absolute_difference_as_percent_of_the_mean_size": 2.5, "mean_absolute_difference_in_changes_between_members_as_percent_of_their_mean_size": 9.9}, "r²SCAN-D4 against ωB97M-V": {"on_each_member's_sign": {"agree": 6, "disagree": 0}, "on_each_pair's_order": {"agree": 14, "disagree": 0, "too_close_to_tell": 1}, "mean_difference": -0.0867, "mean_absolute_difference_as_percent_of_the_mean_size": 3.0, "mean_absolute_difference_in_changes_between_members_as_percent_of_their_mean_size": 10.4}, "B2GP-PLYP-D3(BJ) against ωB97M-V": {"on_each_member's_sign": {"agree": 6, "disagree": 0}, "on_each_pair's_order": {"agree": 14, "disagree": 0, "too_close_to_tell": 1}, "mean_difference": -0.0933, "mean_absolute_difference_as_percent_of_the_mean_size": 3.1, "mean_absolute_difference_in_changes_between_members_as_percent_of_their_mean_size": 9.2}}}, {"quantity": "the threshold at 0 K of dissociative ionisation, in eV", "methods_and_checks": ["A threshold is the least energy that an electron has to bring for the parts at rest, with no barrier or resonance calculated, and a negative one means that the step gives out energy. Single points in PySCF, in a triple-zeta basis with diffuse functions (quadruple zeta for CCSD(T)), on ωB97X-D3(BJ) structures, with a shared spin–orbit shift and, unless the value is vertical, zero-point energy. A member may never have been made. Each ion has the lowest form that any start reached. Other isomers weren't searched for, and may lie lower. The check that follows covers only the members that are marked as within it. On 16 measured thresholds of dissociative ionisation (of halomethanes, three hydrides and three carbonyls), ωB97M-V is off by a mean of 0.25 eV (2.1%), which passes the limit of 3% that was set beforehand, as do its trends."], "members": [{"member": "e⁻ + Sc(OH)(OiPr)2 → Sc(OiPr)2⁺ + OH + 2 e⁻", "ωB97M-V": 10.92, "PBE0-D3(BJ)": 10.73, "r²SCAN-D4": 10.69, "B2GP-PLYP-D3(BJ)": 10.94}, {"member": "e⁻ + Y(OH)(OiPr)2 → Y(OiPr)2⁺ + OH + 2 e⁻", "ωB97M-V": 10.6, "PBE0-D3(BJ)": 10.37, "r²SCAN-D4": 10.37, "B2GP-PLYP-D3(BJ)": 10.55}, {"member": "e⁻ + La(OH)(OiPr)2 → La(OiPr)2⁺ + OH + 2 e⁻", "ωB97M-V": 9.83, "PBE0-D3(BJ)": 9.65, "r²SCAN-D4": 9.64, "B2GP-PLYP-D3(BJ)": 9.78}, {"member": "e⁻ + P(OH)(OiPr)2 → P(OiPr)2⁺ + OH + 2 e⁻", "ωB97M-V": 10.42, "PBE0-D3(BJ)": 10.41, "r²SCAN-D4": 10.34, "B2GP-PLYP-D3(BJ)": 10.33}, {"member": "e⁻ + As(OH)(OiPr)2 → As(OiPr)2⁺ + OH + 2 e⁻", "ωB97M-V": 10.46, "PBE0-D3(BJ)": 10.37, "r²SCAN-D4": 10.31, "B2GP-PLYP-D3(BJ)": 10.35}, {"member": "e⁻ + Sb(OH)(OiPr)2 → Sb(OiPr)2⁺ + OH + 2 e⁻", "ωB97M-V": 10.54, "PBE0-D3(BJ)": 10.39, "r²SCAN-D4": 10.37, "B2GP-PLYP-D3(BJ)": 10.41}], "agreement": {"margin": 0.05, "all methods": {"on_each_member's_sign": {"agree": 6, "disagree": 0}, "on_each_pair's_order": {"agree": 9, "disagree": 0, "too_close_to_tell": 6}}, "PBE0-D3(BJ) against ωB97M-V": {"on_each_member's_sign": {"agree": 6, "disagree": 0}, "on_each_pair's_order": {"agree": 9, "disagree": 0, "too_close_to_tell": 6}, "mean_difference": -0.142, "mean_absolute_difference_as_percent_of_the_mean_size": 1.4, "mean_absolute_difference_in_changes_between_members_as_percent_of_their_mean_size": 23.6}, "r²SCAN-D4 against ωB97M-V": {"on_each_member's_sign": {"agree": 6, "disagree": 0}, "on_each_pair's_order": {"agree": 11, "disagree": 0, "too_close_to_tell": 4}, "mean_difference": -0.175, "mean_absolute_difference_as_percent_of_the_mean_size": 1.7, "mean_absolute_difference_in_changes_between_members_as_percent_of_their_mean_size": 16.6}, "B2GP-PLYP-D3(BJ) against ωB97M-V": {"on_each_member's_sign": {"agree": 6, "disagree": 0}, "on_each_pair's_order": {"agree": 14, "disagree": 0, "too_close_to_tell": 1}, "mean_difference": -0.0683, "mean_absolute_difference_as_percent_of_the_mean_size": 0.7, "mean_absolute_difference_in_changes_between_members_as_percent_of_their_mean_size": 16.0}}}, {"quantity": "the threshold at 0 K of dissociative attachment, with the electron on what remains, in eV", "methods_and_checks": ["A threshold is the least energy that an electron has to bring for the parts at rest, with no barrier or resonance calculated, and a negative one means that the step gives out energy. Single points in PySCF, in a triple-zeta basis with diffuse functions (quadruple zeta for CCSD(T)), on ωB97X-D3(BJ) structures, with a shared spin–orbit shift and, unless the value is vertical, zero-point energy. A member may never have been made. Each ion has the lowest form that any start reached. Other isomers weren't searched for, and may lie lower. Thresholds of attachment aren't checked against measurements."], "members": [{"member": "e⁻ + Sc(OH)(OiPr)2 → Sc(OiPr)2⁻ + OH", "ωB97M-V": 4.7, "PBE0-D3(BJ)": 4.64, "r²SCAN-D4": 4.74, "B2GP-PLYP-D3(BJ)": 4.78}, {"member": "e⁻ + Y(OH)(OiPr)2 → Y(OiPr)2⁻ + OH", "ωB97M-V": 4.5, "PBE0-D3(BJ)": 4.33, "r²SCAN-D4": 4.44, "B2GP-PLYP-D3(BJ)": 4.45}, {"member": "e⁻ + La(OH)(OiPr)2 → La(OiPr)2⁻ + OH", "ωB97M-V": 4.53, "PBE0-D3(BJ)": 4.35, "r²SCAN-D4": 4.45, "B2GP-PLYP-D3(BJ)": 4.42}, {"member": "e⁻ + P(OH)(OiPr)2 → P(OiPr)2⁻ + OH", "ωB97M-V": 3.86, "PBE0-D3(BJ)": 3.79, "r²SCAN-D4": 3.77, "B2GP-PLYP-D3(BJ)": 3.86}, {"member": "e⁻ + As(OH)(OiPr)2 → As(OiPr)2⁻ + OH", "ωB97M-V": 2.86, "PBE0-D3(BJ)": 2.83, "r²SCAN-D4": 2.84, "B2GP-PLYP-D3(BJ)": 2.91}, {"member": "e⁻ + Sb(OH)(OiPr)2 → Sb(OiPr)2⁻ + OH", "ωB97M-V": 2.53, "PBE0-D3(BJ)": 2.5, "r²SCAN-D4": 2.56, "B2GP-PLYP-D3(BJ)": 2.61}], "agreement": {"margin": 0.05, "all methods": {"on_each_member's_sign": {"agree": 6, "disagree": 0}, "on_each_pair's_order": {"agree": 14, "disagree": 0, "too_close_to_tell": 1}}, "PBE0-D3(BJ) against ωB97M-V": {"on_each_member's_sign": {"agree": 6, "disagree": 0}, "on_each_pair's_order": {"agree": 14, "disagree": 0, "too_close_to_tell": 1}, "mean_difference": -0.09, "mean_absolute_difference_as_percent_of_the_mean_size": 2.3, "mean_absolute_difference_in_changes_between_members_as_percent_of_their_mean_size": 7.2}, "r²SCAN-D4 against ωB97M-V": {"on_each_member's_sign": {"agree": 6, "disagree": 0}, "on_each_pair's_order": {"agree": 14, "disagree": 0, "too_close_to_tell": 1}, "mean_difference": -0.03, "mean_absolute_difference_as_percent_of_the_mean_size": 1.4, "mean_absolute_difference_in_changes_between_members_as_percent_of_their_mean_size": 6.2}, "B2GP-PLYP-D3(BJ) against ωB97M-V": {"on_each_member's_sign": {"agree": 6, "disagree": 0}, "on_each_pair's_order": {"agree": 14, "disagree": 0, "too_close_to_tell": 1}, "mean_difference": 0.00833, "mean_absolute_difference_as_percent_of_the_mean_size": 1.6, "mean_absolute_difference_in_changes_between_members_as_percent_of_their_mean_size": 8.4}}}]}